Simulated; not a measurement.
{"series": "AlH(CH3)Cl* → AlHCl* + CH3*, on the clean faces of conductors", "what_changes": "the face", "about": "These values are gathered from the members' own records, and the series may have further members that aren't given here. A pair of members is compared in the methods that have both. The methods disagree on it if two put it in opposite orders, each by more than any stated margin, and it's otherwise too close to tell if one is within that margin. Signs are counted likewise. A percentage is null where the mean size is within the margin. Agreement between methods doesn't show that they're right.", "quantities": [{"quantity": "the reaction's energy, in eV", "methods_and_checks": ["Plane-wave PAW DFT. rev-vdW-DF2 made the structures and vibrations, from starts that learned potentials proposed, and r²SCAN+rVV10, optB88-vdW and RPBE are single points on those structures. optB88-vdW is close kin to rev-vdW-DF2, so their agreement shows little, and RPBE has no dispersion, so it binds large fragments too weakly. A star marks what is adsorbed. Each fragment is alone in its cell on a clean face, where a film that grows is crowded and rough. Energies are electronic, with no zero-point energy unless they say so. Against 9 binding energies of H, O and small molecules on Ru, Rh and Ir, derived from measurements, the mean absolute error was 0.33 eV (29% of the mean size) in rev-vdW-DF2, 0.49 (43%) in r²SCAN+rVV10, 0.33 (29%) in optB88-vdW and 0.29 (25%) in RPBE. In rev-vdW-DF2, all of them were too strong. RPBE's error is mostly that of NH₃ and two alkanes, which it binds too weakly or not at all. In rev-vdW-DF2, 7 differences between them of over 0.2 eV (0.61 on average) were 25% off, and 100% had the right sign. So rev-vdW-DF2 missed our pass mark (0.2 eV and 25%, with differences under 50% off and 85% right in sign). Trends between faces are barely tested. No measured case had a halogen, a precursor or a large ligand, or was on Mo or a compound. In all 26 whole reactions that were checked against tabulated enthalpies (of metal halides, carbonyls and RuO₄), all four methods put the way from the gaseous precursor to the film too far uphill, by a mean 1.6 to 1.9 eV a molecule (47% to 57% of the mean size). Their spread doesn't show this error, and how it's shared among the steps is unknown."], "members": [{"member": "Al₃Sc(111)", "rev-vdW-DF2": 0.09, "r²SCAN+rVV10": 0.1, "optB88-vdW": 0.12, "RPBE": 0.17}, {"member": "Al₃Ta(110)", "rev-vdW-DF2": 0.71, "r²SCAN+rVV10": 0.79, "optB88-vdW": 0.7, "RPBE": 0.58}, {"member": "Al₃Ti(110)", "rev-vdW-DF2": 0.46, "r²SCAN+rVV10": 0.5, "optB88-vdW": 0.45, "RPBE": 0.34}, {"member": "CoAl(110)", "rev-vdW-DF2": -0.26, "r²SCAN+rVV10": -0.48, "optB88-vdW": -0.12, "RPBE": -0.12}, {"member": "IrAl(110)", "note": "AlHCl* is 0.77 eV higher in rev-vdW-DF2 in the lowest pose found with no bond past the usual limit.", "rev-vdW-DF2": 0.08, "r²SCAN+rVV10": 0.01, "optB88-vdW": 0.16, "RPBE": 0.06}, {"member": "NiAl(100)", "rev-vdW-DF2": -0.16, "r²SCAN+rVV10": -0.16, "optB88-vdW": -0.16, "RPBE": -0.29}, {"member": "NiAl(110)", "rev-vdW-DF2": 0.66, "r²SCAN+rVV10": 0.51, "optB88-vdW": 0.76, "RPBE": 0.73}, {"member": "Ni₂Al₃(10-11)", "rev-vdW-DF2": 0.11, "r²SCAN+rVV10": 0.07, "optB88-vdW": 0.13, "RPBE": -0.01}, {"member": "RhAl(110)", "note": "AlHCl* is 0.61 eV higher in rev-vdW-DF2 in the lowest pose found with no bond past the usual limit.", "rev-vdW-DF2": 0.21, "r²SCAN+rVV10": 0.09, "optB88-vdW": 0.33, "RPBE": 0.31}, {"member": "RuAl(100)", "rev-vdW-DF2": 0.54, "r²SCAN+rVV10": 0.88, "optB88-vdW": 0.51, "RPBE": 0.5}, {"member": "RuAl(110)", "rev-vdW-DF2": -0.14, "r²SCAN+rVV10": -0.23, "optB88-vdW": -0.03, "RPBE": -0.02}, {"member": "γ-TiAl(110)", "rev-vdW-DF2": 0.41, "r²SCAN+rVV10": 0.45, "optB88-vdW": 0.4, "RPBE": 0.31}, {"member": "η₂-CuAl(001)", "rev-vdW-DF2": 0.17, "r²SCAN+rVV10": 0.34, "optB88-vdW": 0.12, "RPBE": 0.07}, {"member": "θ-CuAl₂(001)", "rev-vdW-DF2": 0.26, "r²SCAN+rVV10": 0.38, "optB88-vdW": 0.17, "RPBE": 0.14}, {"member": "θ-CuAl₂(101)", "rev-vdW-DF2": 0.16, "r²SCAN+rVV10": 0.04, "optB88-vdW": 0.19, "RPBE": 0.09}]}, {"quantity": "the barrier, as the rise from the reactants to the highest of them, the top and the products, in eV"}]}